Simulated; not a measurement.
{"formula": "InSe2", "space_group": "C2/m", "property": "one free layer's structure and bands, and the energy to peel it off the crystal", "method": {"name": "r²SCAN+rVV10, with HSE06 for the gap that is marked so", "program": "dft", "known_error": "In our tests its exfoliation energies lay within the wide scatter of measurements for three crystals and 35% under the one measurement for a fourth, the gaps of 11 monolayers were on average a fifth narrower than tunnelling spectra give on a substrate (which itself narrows them), and the ionisation energies of three dichalcogenides were within 0.15 eV of the usual values on a substrate, so that with the narrow gaps their affinities came out 0.4 to 0.6 eV too large, while wide-gap BN's ionisation energy was 1.5 eV too small. Those tests were all without HSE06."}, "notes": ["Here k is in the reciprocal vectors of the layer's cell.", "The layer's values leave out spin–orbit coupling.", "The shortest contact between the crystal's layers is Se–Se.", "The layer was relaxed with about 14 Å of vacuum between its images, keeping its symmetry, and wasn't tested for distortions or unstable vibrations. Its cell is converged to about 0.3% by its stress, with any steps made between relaxations in fixed cells.", "The space group and the ground state are the bulk crystal's, as are the sizes of the errors in the later notes, though their warnings about the method hold for the layer too."], "caution": "Some of these results are doubtful; see the notes after them.", "values": {"exfoliation_energy_meV_per_Å2": 17.8, "exfoliation_energy_meV_per_atom": 42, "layer_band_gap_eV": 0.87, "layer_gap_is_direct": false, "layer_least_direct_gap_eV": 1.12, "layer_valence_top_at": "k = (0, 0.5)", "layer_conduction_bottom_at": "k = (0.5, 0)", "layer_band_gap_hse06_eV": 1.32, "layer_ionisation_energy_eV": 5.9, "layer_electron_affinity_eV": 5.02, "layer_magnetic_order": "none", "layer_thickness_between_outermost_nuclei_Å": 8.07, "layer_strain_when_freed_percent": {"least": -0.3, "greatest": -0.2}, "layer_spacing_in_the_crystal_Å": 11.0, "shortest_contact_between_layers_Å": 3.75}, "structure": {"free_layer": {"layer_group_in_its_standard_setting": "c2/m11", "cell": {"a": 3.903, "b": 4.122, "gamma": 118.26}, "columns": ["element", "x", "y", "height_Å"], "atoms": [["In", 0.0639, 0.1277, -2.743], ["In", 0.9361, 0.8723, 2.743], ["Se", 0.7452, 0.4904, -4.036], ["Se", 0.4217, 0.8435, -1.032], ["Se", 0.5783, 0.1565, 1.032], ["Se", 0.2548, 0.5096, 4.036]], "relaxed_in": "r²SCAN+rVV10"}, "bulk_crystal": {"cell": {"a": 7.285, "b": 3.909, "c": 11.072, "beta": 96.51}, "sites": [["In", "4i", 0.0213, 0, 0.2512], ["Se", "4i", 0.3174, 0, 0.866], ["Se", "4i", 0.4055, 0, 0.4062]], "relaxed_in": "r²SCAN+rVV10", "starting_structure": "a calculated one from the Alexandria database"}}, "ground_state": {"method": "r²SCAN+rVV10", "program": "dft", "energy_above_hull_meV_per_atom": 49, "magnetic_order": "none"}, "notes_on_the_results": {"notes": ["Where the edges lie is less sure than the gap, since other valleys may come close.", "In HSE06, by the DFT code, at the same positions and without spin–orbit coupling, the layer's gap is 1.32 eV, indirect by 0.24 eV. The crystal's gap in HSE06 is 0.86 eV.", "The remaining notes are on the crystal's structure and ground state.", "In r²SCAN+rVV10, a gap as narrow as this crystal's is often half the real one, or less."]}, "run_times": {"this_property": ["r²SCAN+rVV10 single point, 5 runs (6 atoms): from 10 s (64 k-points, cell with vacuum) to 21 s (256 k-points) on 4 vCPUs, summing to 65 s.", "r²SCAN+rVV10 single point, 3 runs (6 atoms, 256 k-points): 8 to 9 s each on 16 vCPUs (AMD EPYC), summing to 25 s.", "r²SCAN+rVV10 relaxation in a fixed cell, 4 runs (6 atoms, 64 k-points, cell with vacuum): from 4 s (6 steps) to 8 s (4 steps) on 16 vCPUs (AMD EPYC), summing to 26 s.", "r²SCAN+rVV10 single point with band energies (6 atoms, 64 k-points, bands at 121 k-points, cell with vacuum): 10 s on 16 vCPUs (AMD EPYC).", "r²SCAN+rVV10 single point with band energies (6 atoms, 64 k-points, bands at 38 k-points, cell with vacuum): 12 s on 4 vCPUs (AMD EPYC).", "HSE06 single point with band energies, 2 runs (6 atoms): 17 s (98 k-points, bands at 6 k-points) and 20 s (60 k-points, bands at 5 k-points, cell with vacuum) on 16 vCPUs (AMD EPYC).", "Together these used 31 vCPU-minutes."]}}